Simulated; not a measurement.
{"material": "amorphous SiO₂/largely crystalline HfO₂ with an oxide layer of 75% Sr and 25% Sc", "family": "dipole layers between amorphous silica and largely crystalline hafnia", "design": {"dopant": "Sc", "codopant": "Sr", "share": 75}, "added_cations_1e14_per_cm2": {"Sc": 1.81, "Sr": 5.44}, "method": "Learned potentials made this structure. NEP89 quenched the two films, and PET-MAD relaxed them, and then, with every mass set to 25 u, melted the middle of the stack at 5000 K, held it at 3200 K for 4.5 ps, cooled it to 1400 K in 9 ps and then to 100 K, and relaxed it. r²SCAN at 500 eV (PAW, Γ point, dipole correction) then relaxed it for up to 12 steps, towards 0.12 eV/Å. Atoms tagged 0 stayed where the potentials put them, and those tagged 2 moved as one body. The undoped stacks' and crystalline oxides' values were calculated beforehand in the DFT code, with the same PAW files. A threshold shift is the vacuum step of a blank, which is the same stack with a layer of HfO₂, less this stack's.", "check_against_measurements": "This method missed its check: for six elements, differences between mean shifts were 0.32 V off, where 0.25 was allowed and predicting no change gives 0.44. That supports a large change's direction, and not its size. The other quantities are unchecked. Measured with Sc alone, in other stacks: −0.05 V for a whole film of its oxide, with fixed charge taken out (Adachi et al., ECS Transactions 11(4), 157, 2007). Measured with Sr alone, in other stacks: the most negative of five caps of unknown dose (Kirsch et al., Applied Physics Letters, 2008), whose shifts were 0.25 to 0.6 V in size (Sivasubramani et al., VLSI Symposium 2007).", "limits": "There is no silicon channel, gate metal or fixed charge, and the layer was put at the interface by hand. The potentials have no explicit long-range electrostatics. PET-MAD's energies favour large dipoles more than r²SCAN's do, so it probably exaggerates differences between layers. The slab's free faces can set its gap. The melt's height is fixed by an assumed volume for each oxide, which the added thickness mostly repeats.", "note": "This is one small glass. Its step scatters from glass to glass by 0.6 to 1.2 V, depending on the layer, so only the mean of many is a prediction. A state's shares are as the DFT code divides it among the atoms, and another division would give other shares.", "zero_of_the_shifts": "The blank only adds HfO₂ to HfO₂, which should shift nothing, yet its vacuum step lies 0.26 ± 0.05 V from that of the stack with no layer, for an unknown cause. So the zero of these shifts is unsure by about that much, and those from the blank were mostly more negative than the measured ones.", "threshold_shift_of_all_cells_V": {"mean": -0.955, "standard_error": 0.077, "cells": 127, "mean_from_the_stack_with_no_layer": -0.691}, "r2SCAN": {"vacuum_step_hafnia_less_silica_eV": -1.151, "slab_gap_eV": 4.361, "highest_filled_state_shares": {"O": 0.93, "Si": 0.0, "Hf": 0.04, "Sr": 0.01, "Sc": 0.01}, "lowest_empty_state_shares": {"O": 0.44, "Si": 0.0, "Hf": 0.55, "Sr": 0.01, "Sc": 0.0}, "threshold_shift_V": -0.466, "largest_force_left_eV_per_angstrom": 0.101, "dopants": {"Sc": {"effective_coordination_number": 5.41, "oxygen_bond_angstrom": 2.092, "share_of_its_oxygens_on_Si": 0.36, "share_of_its_oxygens_on_Hf": 0.73}, "Sr": {"effective_coordination_number": 4.92, "oxygen_bond_angstrom": 2.487, "share_of_its_oxygens_on_Si": 0.65, "share_of_its_oxygens_on_Hf": 0.54}}, "Si_O_Si_bridges": 41, "oxygens_on_one_Si": 15, "O_O_bonds": 0}, "structure_from_the_learned_potentials": {"cell_angstrom": [10.5, 10.5, 29.0], "elements": "O O O O Si O Si O O O O O Si O O Si Si Si O Si Si O O O Si O Si O O Si O O O Si O O O O O Si Si O O Si O O O O O Si Si O O O O O O Si Si O Si O O O Si Si O O Si O O Si O O Hf Hf O O O O O O O O O Hf Hf O Hf O Hf Hf Hf Hf O O Hf O Hf O O O O O O O O Hf Hf O Hf Hf Hf O O O Hf O O O O O O Hf O Hf O O O O O O Hf Hf O O O Hf O O O O Hf Hf Sr O O O O O Sr O Sr Sc O O Sr Sr Sr Sc O", "tags": "10110000110111101011100100001110110111110001000101110100000011100101001011211212112221121211122221221211121222221122222121121111121221211112221211111111111111111", "positions_angstrom": [[4.231, 7.883, 10.551], [8.443, 6.073, 8.031], [2.521, 1.326, 13.483], [2.714, 9.11, 12.474], [9.724, 2.888, 8.513], [2.887, 0.908, 8.217], [4.263, 3.494, 7.185], [10.034, 6.24, 6.021], [0.644, 8.904, 10.445], [10.294, 0.711, 11.749], [4.219, 4.968, 6.518], [7.669, 4.975, 10.306], [3.516, 1.661, 9.572], [3.832, 5.208, 10.704], [1.098, 5.324, 15.715], [7.697, 0.242, 6.042], [9.225, 2.742, 14.499], [8.454, 5.959, 6.398], [8.889, 2.498, 12.903], [0.585, 4.305, 14.617], [7.62, 7.672, 15.861], [3.634, 6.554, 8.38], [2.22, 6.694, 6.216], [9.369, 4.391, 14.634], [1.938, 1.7, 7.131], [7.77, 4.581, 5.808], [6.352, 8.117, 6.302], [4.83, 7.526, 6.158], [5.468, 3.917, 17.832], [6.079, 0.458, 10.872], [7.405, 1.137, 11.471], [3.028, 2.708, 6.429], [8.905, 8.878, 9.226], [8.885, 5.532, 9.503], [8.655, 2.882, 7.325], [9.228, 2.148, 9.935], [2.804, 6.823, 18.31], [1.463, 4.461, 13.289], [2.386, 2.104, 10.682], [8.993, 1.604, 11.499], [7.491, 9.409, 8.685], [9.236, 10.458, 5.599], [0.541, 7.594, 8.116], [0.462, 7.406, 11.141], [6.641, 9.567, 5.57], [3.904, 3.24, 8.777], [10.012, 4.357, 9.147], [6.502, 9.855, 9.828], [6.643, 8.289, 7.885], [3.437, 6.569, 10.02], [5.451, 6.036, 14.542], [3.229, 10.412, 10.426], [7.672, 0.173, 7.676], [0.229, 9.491, 14.259], [0.144, 10.117, 7.884], [0.609, 8.67, 5.715], [5.844, 3.1, 7.014], [0.024, 8.908, 8.964], [0.727, 7.261, 6.516], [7.322, 1.73, 5.49], [9.621, 8.468, 13.754], [9.814, 6.551, 10.401], [1.867, 6.708, 10.671], [1.306, 0.767, 5.959], [0.179, 10.134, 6.253], [3.848, 9.222, 11.338], [0.671, 2.4, 7.932], [5.113, 7.458, 13.812], [3.73, 6.478, 6.782], [7.495, 7.1, 5.756], [5.096, 1.609, 10.271], [7.357, 3.101, 6.397], [3.041, 8.781, 16.166], [5.17, 5.583, 19.832], [7.631, 7.245, 23.082], [1.232, 3.627, 19.308], [0.088, 0.201, 17.755], [8.779, 1.995, 23.51], [0.353, 2.586, 14.871], [9.105, 3.747, 21.697], [5.342, 1.891, 19.766], [10.457, 9.092, 19.901], [3.528, 5.492, 23.507], [1.131, 3.742, 21.504], [1.092, 8.995, 23.462], [1.502, 0.334, 19.373], [9.346, 1.859, 17.909], [8.78, 8.993, 23.51], [4.204, 5.517, 17.712], [6.38, 3.747, 21.497], [6.447, 0.736, 16.044], [1.787, 0.488, 11.971], [1.248, 7.364, 19.374], [7.631, 3.745, 23.083], [3.534, 8.999, 23.506], [6.338, 8.997, 23.451], [4.97, 8.997, 21.976], [2.843, 3.996, 18.104], [10.222, 8.996, 21.988], [3.534, 1.996, 23.506], [7.729, 5.537, 19.143], [3.85, 3.745, 21.689], [7.835, 2.432, 18.985], [7.781, 8.942, 19.634], [4.881, 1.923, 16.279], [3.855, 7.246, 21.697], [5.255, 9.942, 11.904], [4.97, 1.997, 21.976], [7.634, 0.244, 23.083], [1.09, 1.997, 23.464], [10.222, 1.996, 21.989], [2.384, 3.744, 23.086], [6.497, 0.093, 19.361], [0.084, 7.649, 17.798], [9.103, 7.248, 21.691], [6.334, 5.496, 23.454], [2.384, 7.245, 23.087], [6.381, 7.244, 21.495], [1.133, 7.248, 21.503], [4.246, 5.633, 15.646], [3.854, 0.248, 21.69], [6.826, 6.322, 15.434], [2.489, 2.059, 19.724], [2.389, 0.245, 23.088], [2.872, 0.459, 17.833], [6.59, 7.226, 19.318], [7.958, 0.201, 17.715], [10.423, 1.908, 19.77], [10.491, 3.445, 17.701], [1.086, 5.5, 23.455], [6.886, 9.07, 15.561], [8.776, 5.498, 23.506], [4.968, 5.495, 21.978], [3.832, 8.934, 17.906], [6.338, 1.998, 23.45], [5.442, 10.301, 17.669], [0.412, 5.483, 19.754], [6.598, 3.93, 19.423], [5.235, 9.022, 19.858], [9.107, 0.245, 21.697], [1.132, 0.244, 21.507], [6.382, 0.245, 21.497], [9.274, 9.09, 18.255], [10.218, 5.499, 21.982], [2.367, 7.249, 14.496], [8.353, 2.006, 15.69], [5.289, 7.319, 17.794], [0.091, 7.477, 12.711], [2.475, 9.05, 19.478], [9.088, 7.583, 15.093], [1.695, 0.26, 15.6], [8.24, 8.885, 13.028], [5.82, 4.093, 11.216], [4.014, 2.181, 18.197], [7.965, 7.623, 17.449], [6.05, 0.534, 14.185], [3.892, 3.15, 14.465], [1.493, 4.247, 10.954], [9.55, 5.593, 17.083], [6.338, 9.163, 13.597], [5.526, 4.747, 13.575]]}, "structure_after_r2SCAN": {"cell_angstrom": [10.5, 10.5, 29.0], "elements": "O O O O Si O Si O O O O O Si O O Si Si Si O Si Si O O O Si O Si O O Si O O O Si O O O O O Si Si O O Si O O O O O Si Si O O O O O O Si Si O Si O O O Si Si O O Si O O Si O O Hf Hf O O O O O O O O O Hf Hf O Hf O Hf Hf Hf Hf O O Hf O Hf O O O O O O O O Hf Hf O Hf Hf Hf O O O Hf O O O O O O Hf O Hf O O O O O O Hf Hf O O O Hf O O O O Hf Hf Sr O O O O O Sr O Sr Sc O O Sr Sr Sr Sc O", "tags": "10110000110111101011100100001110110111110001000101110100000011100101001011211212112221121211122221221211121222221122222121121111121221211112221211111111111111111", "positions_angstrom": [[4.434, 7.982, 10.472], [8.443, 6.073, 8.031], [2.783, 1.416, 13.358], [2.894, 9.095, 12.436], [9.724, 2.888, 8.513], [2.887, 0.908, 8.217], [4.263, 3.494, 7.185], [10.034, 6.24, 6.021], [0.723, 8.939, 10.407], [10.37, 0.85, 11.63], [4.219, 4.968, 6.518], [7.776, 5.163, 10.391], [3.521, 1.602, 9.593], [4.094, 5.297, 10.678], [1.564, 5.441, 15.3], [7.697, 0.242, 6.042], [9.449, 3.074, 14.239], [8.454, 5.959, 6.398], [8.973, 2.722, 12.716], [0.905, 4.489, 14.207], [8.025, 7.973, 15.63], [3.634, 6.554, 8.38], [2.22, 6.694, 6.216], [9.712, 4.715, 14.257], [1.938, 1.7, 7.131], [7.77, 4.581, 5.808], [6.352, 8.117, 6.302], [4.83, 7.526, 6.158], [5.96, 4.153, 17.53], [6.14, 0.548, 10.833], [7.462, 1.223, 11.422], [3.028, 2.708, 6.429], [8.905, 8.861, 9.229], [8.972, 5.598, 9.508], [8.655, 2.882, 7.325], [9.149, 2.15, 9.839], [3.33, 7.127, 18.033], [1.773, 4.528, 12.876], [2.39, 2.08, 10.663], [9.052, 1.694, 11.42], [7.491, 9.409, 8.685], [9.236, 10.458, 5.599], [0.541, 7.594, 8.116], [0.666, 7.424, 11.082], [6.641, 9.567, 5.57], [3.904, 3.24, 8.777], [10.012, 4.357, 9.147], [6.538, 9.887, 9.836], [6.643, 8.289, 7.885], [3.643, 6.646, 10.014], [5.919, 6.232, 14.317], [3.31, 10.44, 10.404], [7.672, 0.173, 7.676], [0.627, 9.876, 13.736], [0.144, 10.117, 7.884], [0.609, 8.67, 5.715], [5.844, 3.1, 7.014], [0.024, 8.908, 8.964], [0.727, 7.261, 6.516], [7.322, 1.73, 5.49], [9.992, 8.752, 13.49], [10.018, 6.556, 10.358], [2.082, 6.789, 10.624], [1.306, 0.767, 5.959], [0.179, 10.134, 6.253], [4.0, 9.284, 11.299], [0.671, 2.4, 7.932], [5.528, 7.624, 13.568], [3.73, 6.478, 6.782], [7.495, 7.1, 5.756], [5.138, 1.654, 10.21], [7.357, 3.101, 6.397], [3.556, 9.037, 15.912], [5.696, 5.869, 19.495], [8.157, 7.567, 22.745], [1.692, 3.944, 18.97], [0.562, 0.526, 17.438], [9.305, 2.318, 23.173], [0.569, 2.815, 14.558], [9.631, 4.069, 21.36], [5.79, 2.213, 19.474], [10.964, 9.408, 19.553], [4.055, 5.814, 23.17], [1.657, 4.065, 21.167], [1.618, 9.317, 23.125], [1.99, 0.634, 19.058], [9.791, 2.144, 17.638], [9.306, 9.316, 23.173], [4.728, 5.802, 17.488], [6.906, 4.07, 21.16], [6.821, 1.108, 15.723], [1.832, 0.465, 12.042], [1.753, 7.683, 19.041], [8.158, 4.068, 22.746], [4.061, 9.321, 23.169], [6.865, 9.319, 23.114], [5.497, 9.32, 21.64], [3.307, 4.318, 17.786], [10.749, 9.318, 21.651], [4.06, 2.318, 23.169], [8.233, 5.79, 18.798], [4.376, 4.068, 21.352], [8.249, 2.545, 18.79], [8.305, 9.279, 19.313], [5.211, 2.235, 15.907], [4.381, 7.568, 21.36], [5.34, 10.068, 11.9], [5.496, 2.32, 21.639], [8.16, 0.566, 22.746], [1.616, 2.319, 23.128], [10.748, 2.319, 21.652], [2.91, 4.066, 22.75], [7.043, 0.468, 19.032], [0.623, 7.986, 17.43], [9.63, 7.571, 21.355], [6.86, 5.818, 23.117], [2.91, 7.568, 22.75], [6.907, 7.566, 21.158], [1.659, 7.57, 21.166], [4.72, 5.91, 15.442], [4.38, 0.57, 21.353], [7.333, 6.582, 15.148], [2.947, 2.378, 19.378], [2.915, 0.567, 22.751], [3.35, 0.734, 17.538], [7.124, 7.544, 19.006], [8.463, 0.475, 17.337], [10.898, 2.215, 19.445], [10.884, 3.764, 17.406], [1.613, 5.822, 23.118], [7.213, 9.318, 15.347], [9.303, 5.82, 23.169], [5.494, 5.817, 21.642], [4.368, 9.242, 17.648], [6.864, 2.32, 23.113], [5.905, 10.712, 17.405], [0.91, 5.81, 19.409], [7.107, 4.194, 19.103], [5.772, 9.331, 19.526], [9.633, 0.568, 21.36], [1.659, 0.567, 21.17], [6.908, 0.567, 21.16], [9.767, 9.393, 17.918], [10.744, 5.821, 21.645], [2.893, 7.404, 14.331], [8.596, 2.433, 15.484], [5.817, 7.621, 17.493], [0.353, 7.559, 12.656], [2.984, 9.357, 19.184], [9.542, 8.046, 14.94], [2.136, 0.412, 15.418], [8.591, 9.104, 12.787], [6.022, 4.057, 11.162], [4.482, 2.474, 17.886], [8.445, 7.889, 17.198], [6.475, 0.764, 13.902], [4.022, 3.494, 14.223], [1.749, 4.284, 10.525], [10.063, 5.921, 16.724], [6.699, 9.355, 13.387], [5.919, 4.896, 13.43]]}, "run_times": ["melt and quench of 2 cells with the learned potential PET-MAD, 64 runs (161 atoms): 1,983 to 5,101 s each on 4 vCPUs (AMD EPYC, Intel Xeon).", "r²SCAN relaxation, 127 runs (161 atoms): 94 to 748 s each on 16 vCPUs (AMD EPYC, Intel Xeon).", "HSE06 single point, 4 runs (161 atoms): 388 to 964 s each on 16 vCPUs (AMD EPYC, Intel Xeon)."]}